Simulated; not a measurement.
{"formula": "Na3Ga2RhO6", "space_group": "C2/m", "property": "refractive index and optical absorption", "method": {"name": "r²SCAN by independent particles, moved to HSE06's gap, without excitons, local fields, phonons or spin–orbit coupling", "program": "dft", "known_error": "In our tests on 54 crystals with direct gaps over 1.2 eV, it missed the refractive index measured below the gap by 3% on average, while Abbe numbers were about a quarter too high, and absorption near the edge was often only half the measured."}, "notes": ["If this gap lies between the filled and the empty d levels of Rh, excitations within that shell can absorb light far below it.", "The onsets share the error of HSE06's gap. In our tests on 13 compounds of Ru, Rh or Os without moments, to which it gave under 2.3 eV, HSE06's gap was always wider than the measured one, by 0.35 eV on average.", "Coordinates of k are in the reciprocal axes of the conventional cell.", "The remaining notes are on the crystal's structure and ground state.", "In our tests on compounds of Rh, Ir, Pd, Pt or Au with oxygen or a halogen, the gap in r²SCAN was typically 30 to 50% narrower than HSE06's, which may itself be too wide."], "values": {"refractive_index_at_long_wavelengths": 1.93, "electronic_permittivity": 3.72, "refractive_index_at_589_nm": 1.97, "refractive_index_at_589_nm_by_polarisation": {"perpendicular to the ab plane": 1.86, "along a": 2.02, "along b": 2.02}, "birefringence_at_long_wavelengths": 0.14, "birefringence_at_589_nm": 0.155, "abbe_number": 35, "onset_of_direct_absorption_at_1_per_μm_eV": 4.47, "onset_above_band_gap_eV": 0.21, "onset_of_direct_absorption_at_10_per_μm_eV": 4.59, "direct_absorption_at_589_nm_per_μm": 0, "efficiency_of_an_ideal_solar_cell_0.5_μm_thick_by_direct_absorption_percent": 0.0}, "structure": {"cell": {"a": 5.229, "b": 9.055, "c": 5.543, "beta": 108.31}, "sites": [["Na", "2a", 0, 0, 0], ["Na", "4g", 0, 0.3366, 0], ["Ga", "4h", 0, 0.1669, 0.5], ["Rh", "2d", 0, 0.5, 0.5], ["O", "4i", 0.2254, 0, 0.6992], ["O", "8j", 0.237, 0.3296, 0.6998]], "relaxed_in": "r²SCAN", "starting_structure": "a calculated one from the Alexandria database"}, "ground_state": {"method": "r²SCAN", "program": "dft", "energy_above_hull_meV_per_atom": 0, "magnetic_order": "none"}, "notes_on_the_results": {"notes": ["Every transition is moved up by 1.58 eV, which makes the least direct gap 4.32 eV, as in HSE06. The band gap in HSE06 is 4.26 eV, and without phonons nothing is absorbed between the two.", "The transition across r²SCAN's least direct gap, at the zone-boundary point k = (0, 1, 0.5), is forbidden or nearly so: its Kane energy 2|p|²/m is under 0.01 eV. The first transition at that point whose mean Kane energy is 1 eV or more lies 2.19 eV higher.", "Up to 11 eV, the mean ε₂, smoothed by 0.1 eV, has peaks of 0.74 at 4.7 eV, 8.4 at 6.7 eV and 7.3 at 7.6 eV."]}, "run_times": {"this_property": ["HSE06 single point with band energies (12 atoms, 84 k-points, bands at 10 k-points): 41 s on 16 vCPUs (Intel Xeon).", "r²SCAN single point with independent-particle optics (12 atoms, 135 k-points, 89 bands, k·p interpolation between the k-points): 1.9 min on 4 vCPUs (Intel Xeon).", "r²SCAN single point with independent-particle optics (12 atoms, 135 k-points, 1 k-point for the optics, 23 empty bands): 14 s on 4 vCPUs (Intel Xeon).", "Together these used 19 vCPU-minutes."]}}